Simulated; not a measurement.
{"formula": "La2AgMnSe5", "space_group": "Cmcm", "property": "relaxed structure and formation energy", "method": {"name": "r²SCAN", "program": "dft", "known_error": "On magnetic metals in our tests, it missed measured formation enthalpies by 0.08 eV per atom and volumes by 2% on average. Its competing phases and elements may have used any of our builds. Put on one zero, their energies agreed within 0.13 meV per atom in nine of ten, but about one magnetic run in fifty ended in another state."}, "notes": ["A learned potential took the relaxation's first steps, and DFT finished it. No distortion of lower symmetry was looked for, except any that an order of spins or orbitals brings, so the crystal may be unstable against one.", "The hull is built from a list of measured and predicted phases of these elements, in the same method. Most of those were relaxed by a learned potential and then loosely by DFT, which in a few left the potential's cell as it was.", "In our tests the cohesive energies of 22 transition metals missed by 0.4 eV per atom on average, and a compound carries its elements' errors in proportion.", "The states at the Fermi level are averaged over about 0.1 eV.", "A label such as Se1 counts that element's sites, in the structure's order.", "Our list of phases has no other structure of this formula, so none was compared.", "Without a U, r²SCAN can turn an insulating sulfide or selenide with moments into a metal, as r²SCAN did GaV₄S₈ in our tests, though most such metals had no gap in HSE06 either.", "r²SCAN can give a metal moments that are too large, or that the real one lacks, and can choose the wrong order."], "structure": {"cell": {"a": 4.192, "b": 18.726, "c": 11.147}, "sites": [["Ag", "4c", 0, 0.0023, 0.25], ["La", "8f", 0, 0.3772, 0.0303], ["Mn", "4c", 0, 0.7173, 0.25], ["Se", "4a", 0, 0, 0], ["Se", "4c", 0, 0.5843, 0.25], ["Se", "4c", 0, 0.8591, 0.25], ["Se", "8f", 0, 0.2164, 0.0982]], "relaxed_in": "r²SCAN", "before_relaxation": {"source": "a calculated one from the Alexandria database", "space_group": "Cmcm", "cell": {"a": 4.159, "b": 18.875, "c": 11.11}, "sites": [["Ag", "4c", 0, 0.0027, 0.25], ["La", "8f", 0, 0.3777, 0.0293], ["Mn", "4c", 0, 0.7181, 0.25], ["Se", "4a", 0, 0, 0], ["Se", "4c", 0, 0.5883, 0.25], ["Se", "4c", 0, 0.8582, 0.25], ["Se", "8f", 0, 0.2189, 0.099]]}}, "values": {"formation_energy_eV_per_atom": -1.49, "energy_above_hull_meV_per_atom": 75, "cohesive_energy_eV_per_atom": 4.45, "band_gap_eV": 0.0, "states_at_fermi_level_per_eV_per_atom": 0.27, "unenhanced_sommerfeld_coefficient_mJ_per_K2_per_mol_of_atoms": 0.65, "density_g_per_cm3": 6.34, "volume_Å3_per_atom": 24.31, "magnetic_order": "ferromagnetic", "kind_of_order_is_decided_in_this_method": true, "net_moment_μB_per_formula_unit": 4.14, "dimensions_of_bonding": 3, "is_polar": false, "nearest_neighbours_Å": {"Mn–Se": 2.49, "Ag–Se": 2.6, "La–Se": 3.08}, "neighbours": {"Ag": "5 Se (2 at 2.60, 1 at 2.68 and 2 at 2.79 Å) [AgSe₅ trigonal bipyramid]", "La": "8 Se at 3.08 to 3.24 Å", "Mn": "6 Se (1 at 2.49, 1 at 2.66 and 4 at 2.69 Å) [MnSe₆ octahedron, angles 78 to 102°]", "Se1": "2 Ag at 2.79 Å (180° apart) and 4 La at 3.13 Å", "Se2": "1 Mn at 2.49 Å, 2 Ag at 2.60 Å and 2 La at 3.21 Å", "Se3": "1 Mn at 2.66 Å, 1 Ag at 2.68 Å (Mn–Se–Ag 180°) and 4 La at 3.24 Å", "Se4": "2 Mn at 2.69 Å (102° apart) and 3 La (2 at 3.08 and 1 at 3.11 Å)"}, "shortest_distances_of_other_pairs_Å": {"La–Mn": 3.59, "Ag–La": 3.98}, "lowest_mixture_of_other_formulas": [{"formula": "La10Se19", "space_group": "P4_2/n", "share_of_atoms": 0.403, "formation_energy_eV_per_atom": -2.083, "structure_is_from": "the Materials Project"}, {"formula": "LaAgSe2", "space_group": "P2_1/c", "share_of_atoms": 0.333, "formation_energy_eV_per_atom": -1.533, "structure_is_by_analogy": true}, {"formula": "MnSe", "space_group": "F-43m", "share_of_atoms": 0.222, "formation_energy_eV_per_atom": -0.94, "structure_is_from": "the Materials Project"}, {"formula": "Ag2Se", "space_group": "P2_12_12_1", "share_of_atoms": 0.042, "formation_energy_eV_per_atom": -0.132, "structure_is_from": "the Materials Project"}], "energy_above_that_mixture_meV_per_atom": 75}, "notes_on_the_results": {"notes": ["Through its 5 Se, Ag shares edges with 8 La, and corners with 4 Ag (Ag–Se–Ag 108 to 180°) and 3 Mn. Through its 8 Se, La shares faces with 2 La and 1 Mn, edges with 4 Ag, 4 La and 2 Mn, and corners with 5 La and 2 Mn. Through its 6 Se, Mn shares faces with 2 La, edges with 4 La and 2 Mn, and corners with 3 Ag and 4 La.", "The formation energy is relative to fcc Ag, double hcp La, antiferromagnetic δ-Mn (lower in r²SCAN than its usual form) and trigonal Se.", "The MnSe in the mixture lies 40 meV per atom below its usual form, which is in space group Fm-3m (COD 1541251).", "It has no gap, as the valence and conduction bands overlap, by at least 0.35 eV."]}, "run_times": {"relaxation_and_ground_state": ["The learned potential PET-OMat, first guess at the structure, which DFT may not use (18 atoms): 11 s on 4 vCPUs (AMD EPYC).", "r²SCAN single point (18 atoms, 24 k-points, spin-polarised): 29 s on 4 vCPUs (AMD EPYC).", "r²SCAN single point, 11 runs (spin-polarised): from 14 s (18 atoms, 160 k-points, light settings) to 3.2 min (72 atoms, 40 k-points, light settings) on 16 vCPUs (AMD EPYC), summing to 9.0 min.", "r²SCAN relaxation, 2 runs (spin-polarised): 44 s (18 atoms, 120 k-points, 6 steps) and 97 s (36 atoms, 48 k-points, 5 steps) on 16 vCPUs (AMD EPYC).", "r²SCAN single point with band energies, 4 runs (18 atoms, 240 k-points, spin-polarised): from 50 s (bands at 10 k-points) to 79 s (bands at 118 k-points) on 16 vCPUs (AMD EPYC), summing to 4.4 min.", "Together these used 4.2 vCPU-hours."]}}